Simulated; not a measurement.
{"formula": "NaSr4B3N6", "space_group": "Im-3m", "property": "electric field gradients and quadrupole couplings", "method": {"name": "r²SCAN", "program": "dft", "known_error": "In our tests on 74 crystals, 83 quadrupole couplings of various elements lay typically 10% from the measured ones, and within 25% four times in five, though small ones can be far off."}, "notes": ["The gradients are for atoms at rest. Vzz is the tensor's principal value of largest size. A coupling is the size of eQVzz/h, for the isotope's tabulated quadrupole moment Q (Stone, IAEA, INDC(NDS)-0833, 2021).", "The remaining notes are on the crystal's structure and ground state.", "The gap in r²SCAN is typically 20 to 30% too narrow, by our tests."], "values": {"sites": {"Na": {"Vzz_1e21_V_per_m2": 0.0}, "Sr": {"Vzz_1e21_V_per_m2": -6.86, "asymmetry": 0.0, "isotope": "87Sr", "quadrupole_coupling_size_MHz": 50.6, "highest_NQR_line_MHz": 8.43}, "B": {"Vzz_1e21_V_per_m2": -3.57, "asymmetry": 0.0, "Vzz_axis": "along ⟨100⟩ (towards a neighbouring N)", "isotope": "11B", "quadrupole_coupling_size_MHz": 3.5, "highest_NQR_line_MHz": 1.75}, "N": {"Vzz_1e21_V_per_m2": -1.13, "asymmetry": 0.0, "isotope": "14N", "quadrupole_coupling_size_MHz": 0.557, "highest_NQR_line_MHz": 0.418}}}, "structure": {"cell": {"a": 7.536}, "sites": [["Na", "2a", 0, 0, 0], ["Sr", "8c", 0.25, 0.25, 0.25], ["B", "6b", 0, 0.5, 0.5], ["N", "12e", 0.3222, 0, 0]], "relaxed_in": "r²SCAN", "starting_structure": "a measured one from the Crystallography Open Database"}, "ground_state": {"method": "r²SCAN", "program": "dft", "energy_above_hull_meV_per_atom": 0, "magnetic_order": "none"}, "notes_on_the_results": {"notes": ["Among the atoms of B, Vzz lies along 3 different directions.", "By Löwdin's projections, B's p orbital along the axis of Vzz holds 0.81 electrons, and the two across it 0.68 each on average. These counts move charge from anions to cations, so they compare only between sites with like neighbours, and to about 0.03 electron. In our tests an imbalance of under 0.2 electron followed the gradient poorly."]}, "run_times": {"this_property": ["r²SCAN single point with electric field gradients (14 atoms, 6×6×6 k-mesh): 5 s on 4 vCPUs (AMD EPYC).", "r²SCAN single point (14 atoms, 6×6×6 k-mesh): 8 s on 4 vCPUs (AMD EPYC).", "Together these used 52 vCPU-seconds."]}}